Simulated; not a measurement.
{"formula": "LiBr", "space_group": "P6_3mc", "property": "infrared spectrum", "method": {"name": "r²SCAN, from the harmonic vibrations at Γ and the Born charges", "program": "dft", "known_error": "In our tests of r²SCAN on 200 measured infrared and Raman lines of 41 crystals, half of the frequencies were within 1.6% and nine in ten within 7%, soft ones worst, but no intensity was compared with a measurement."}, "notes": ["By symmetry, the optical modes are 2E2, seen in Raman spectra alone; A1 + E1, seen in both Raman and infrared spectra; and 2B1, seen in neither.", "Only a few kinds of bond are examined in naming a mode's motion, so it may also stretch others.", "The lines are at their harmonic, transverse frequencies. Stability away from Γ wasn't calculated. Intensities are areas, averaged over directions and for a mole of the formula as it's written. A relative one has the largest as 100, and is null where symmetry forbids the line. Brackets give the direction of the field that is absorbed. Only the main shares of the kinetic energy are given.", "The remaining notes are on the crystal's structure and ground state.", "The gap of a halide in r²SCAN is typically 25 to 35% too narrow, by our tests."], "structure": {"cell": {"a": 4.157, "c": 6.688}, "sites": [["Li", "2b", "1/3", "2/3", 0], ["Br", "2b", "1/3", "2/3", 0.3794]], "relaxed_in": "r²SCAN", "starting_structure": "a calculated one from the Materials Cloud three-dimensional crystals database, as copied in the data set Massive Atomic Diversity"}, "values": {"infrared_active_lines": 2, "strongest_line_cm-1": 290, "its_intensity_km_per_mol": 318, "total_intensity_km_per_mol": 484, "highest_polar_longitudinal_frequency_cm-1": 381, "lines": [{"frequency_cm-1": 46, "symmetry": "E2", "relative_intensity": null, "raman_active": true, "kinetic_energy": "Br 93%"}, {"frequency_cm-1": 116, "symmetry": "B1", "relative_intensity": null, "raman_active": false, "kinetic_energy": "Br 100%"}, {"frequency_cm-1": 278, "symmetry": "A1 (∥ c)", "relative_intensity": 52, "raman_active": true, "kinetic_energy": "Li 92%", "motion": "stretches Li–Br"}, {"frequency_cm-1": 286, "symmetry": "E2", "relative_intensity": null, "raman_active": true, "kinetic_energy": "Li 93%", "motion": "stretches Li–Br"}, {"frequency_cm-1": 290, "symmetry": "E1 (⊥ c)", "relative_intensity": 100, "raman_active": true, "kinetic_energy": "Li 92%", "motion": "stretches Li–Br"}, {"frequency_cm-1": 340, "symmetry": "B1", "relative_intensity": null, "raman_active": false, "kinetic_energy": "Li 100%", "motion": "stretches Li–Br"}]}, "measured": ["Measured on LiBr (NaCl type, Fm-3m): zone-centre LO phonon 325 cm⁻¹ (infrared reflectivity oscillator fit)."], "ground_state": {"method": "r²SCAN", "program": "dft", "energy_above_hull_meV_per_atom": 0, "magnetic_order": "none"}, "notes_on_the_results": {"notes": ["The Born charges, as means over directions and each element's atoms, are 1.03 for Li and −1.03 for Br."]}, "run_times": {"this_property": ["r²SCAN DFPT Γ-point phonons, permittivity and Born charges with their ground state (4 atoms, 144 k-points, further k-points of its own for the field's response): 9 s on 4 vCPUs (AMD EPYC)."]}}